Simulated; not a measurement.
{"formula": "HfV2O7", "space_group": "Pa-3", "property": "Bader charges", "method": {"name": "r²SCAN, with Bader's analysis of the density", "program": "our DFT code", "known_error": "In our tests on over 100 crystals, our DFT code's and VASP's mean charges of an element differed by 0.01 e in the median, and by about 0.3 e at most, in perchlorates, where our DFT code's match a calculation with all the electrons."}, "notes": ["A Bader charge is not an oxidation state: in a salt it's usually smaller, and in an alloy it also counts how the atoms share the space.", "Our own script averages the atoms' charges, and gives any maximum of the density on a bond between two like atoms of a non-metal or metalloid to those atoms.", "The values leave out spin–orbit coupling.", "The remaining notes are on the crystal's structure and ground state.", "In our tests on thirteen oxides of pentavalent V, the gap in r²SCAN was from 13% narrower than the measured one to 30% wider, and more often wider."], "structure": {"cell": {"a": 8.874}, "sites": [["Hf", "4a", 0, 0, 0], ["V", "8c", 0.3854, 0.3854, 0.3854], ["O", "4b", 0.5, 0.5, 0.5], ["O", "24d", 0.0634, 0.704, 0.4079]], "relaxed_in": "r²SCAN", "starting_structure": "a calculated one from the Materials Project"}, "values": {"mean_charges_e": {"Hf": 2.81, "V": 2.33, "O": -1.07}, "mean_basin_volumes_Å3": {"Hf": 10.1, "V": 7.8, "O": 18.7}}, "ground_state": {"method": "r²SCAN", "program": "our DFT code", "energy_above_hull_meV_per_atom": 0, "magnetic_order": "none"}, "notes_on_the_results": {"notes": ["The basins leave out 11% of the cell, where the density is under 0.001 electrons per bohr³."]}, "run_times": {"this_property": ["Our DFT code, r²SCAN single point with Bader charges (40 atoms, 54 k-points): 10 s on 16 vCPUs (AMD EPYC)."]}}